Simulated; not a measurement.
{"formula": "Ca2PbMgBr8", "space_group": "P2/m", "property": "refractive index and optical absorption", "method": {"name": "r²SCAN+rVV10 by independent particles, moved to HSE06's gap, without excitons, local fields, phonons or spin–orbit coupling", "program": "dft", "known_error": "In our tests on 54 crystals with direct gaps over 1.2 eV, it missed the refractive index measured below the gap by 3% on average, while Abbe numbers were about a quarter too high, and absorption near the edge was often only half the measured."}, "notes": ["If p, d or f levels of Pb form a band edge, spin–orbit coupling mixes them, which can brighten a weak or forbidden transition, though not one that parity forbids, and can shrink the spread between polarisations.", "The onsets share the error of HSE06's gap. In our tests on ten halides of Tl or Pb, HSE06 without spin–orbit coupling missed the measured gap by 0.3 eV on average, either way.", "In our tests on five halides of Tl or Pb, HSE06's gap with the coupling was 0.4 to 1.0 eV narrower than the measured one.", "Coordinates of k are in the reciprocal axes of the conventional cell.", "The remaining notes are on the crystal's structure and ground state.", "Without spin–orbit coupling, the gap in r²SCAN+rVV10 of a halide of Tl or Pb is typically about 10% too narrow.", "With spin–orbit coupling a gap in r²SCAN+rVV10 is usually too narrow, so it needn't be nearer the real one than the gap without."], "caution": "Some of these results are doubtful; see the notes after them.", "values": {"refractive_index_at_long_wavelengths": 1.92, "electronic_permittivity": 3.67, "refractive_index_at_589_nm": 1.97, "refractive_index_at_589_nm_by_polarisation": {"at 40° from a": 1.94, "at 40° from c": 1.97, "along b": 2.01}, "birefringence_at_long_wavelengths": 0.064, "birefringence_at_589_nm": 0.071, "abbe_number": 23, "onset_of_direct_absorption_at_1_per_μm_eV": 4.67, "onset_above_band_gap_eV": 0.41, "onset_of_direct_absorption_at_10_per_μm_eV": 4.82, "direct_absorption_at_589_nm_per_μm": 0, "efficiency_of_an_ideal_solar_cell_0.5_μm_thick_by_direct_absorption_percent": 0.0}, "structure": {"cell": {"a": 6.447, "b": 8.57, "c": 6.825, "beta": 90.33}, "sites": [["Ca", "2i", 0, 0.2603, 0], ["Pb", "1g", 0.5, 0, 0.5], ["Mg", "1h", 0.5, 0.5, 0.5], ["Br", "2m", 0.2386, 0, 0.8595], ["Br", "2n", 0.2557, 0.5, 0.8298], ["Br", "4o", 0.2602, 0.2768, 0.3474]], "relaxed_in": "r²SCAN+rVV10", "starting_structure": "a calculated one from the Alexandria database"}, "ground_state": {"method": "r²SCAN+rVV10", "program": "dft", "energy_above_hull_meV_per_atom": 37, "magnetic_order": "none"}, "notes_on_the_results": {"notes": ["Every transition is moved up by 0.53 eV, which makes the least direct gap 4.67 eV, as in HSE06. The band gap in HSE06 is 4.26 eV, and without phonons nothing is absorbed between the two.", "The transition across r²SCAN+rVV10's least direct gap, at the zone-boundary point k = (0, 0, 0.5), is weak: its Kane energy 2|p|²/m is 0.98 eV, as a mean over polarisations. The first transition at that point whose mean Kane energy is 1 eV or more lies 0.37 eV higher.", "Some polarisation reaches 1 per μm at 4.67 eV, and at 4.97 eV all of them do, a spread of 0.30 eV. The first polarisation lies at 26° from a and the last along b, 90° apart.", "Up to 12 eV, the mean ε₂, smoothed by 0.1 eV, has peaks of 3.7 at 5.3 eV, 4.4 at 5.8 eV, 4.6 at 7.0 eV and 4.1 at 9.1 eV.", "Spin–orbit coupling, which is left out, narrows the least direct gap by 0.85 eV, and may move the onsets by as much."]}, "run_times": {"this_property": ["HSE06 single point with band energies (12 atoms, 16 k-points, bands at 5 k-points): 17 s on 16 vCPUs (Intel Xeon).", "r²SCAN+rVV10 single point with independent-particle optics (12 atoms, 48 k-points, 24-point k-mesh for the optics, 126 bands, k·p interpolation between the k-points): 2.5 min on 4 vCPUs (Intel Xeon).", "r²SCAN+rVV10 single point with independent-particle optics (12 atoms, 48 k-points, 1 k-point for the optics, 42 empty bands): 28 s on 4 vCPUs (Intel Xeon).", "Together these used 16 vCPU-minutes."]}}